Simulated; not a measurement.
{"formula": "BaBi2Ta2O9", "space_group": "I4/mmm", "property": "dielectric response", "method": {"name": "r²SCAN perturbation theory, at 0 K", "program": "dft", "known_error": "In our tests of r²SCAN on salts of Pb or Bi, without spin–orbit coupling, no electronic permittivity under 10 was compared with a measurement."}, "notes": ["The indices and the reflectance, at normal incidence, hold well below the gap and above the vibrations, and the polarisability is by Clausius and Mossotti's relation. A single permittivity is a mean over directions, and the single index and the reflectance follow from the mean electronic permittivity. The principal indices are listed lowest first, and the birefringence is their spread.", "Tensors have x along a and y in the plane of a and b, and a Born tensor is that of the atom at its site's listed position, with a row for each direction of the field. An element's sites are numbered in the structure's order.", "The listed frequencies are harmonic, at Γ and transverse, with each degenerate set given once, and a negative one is imaginary. Stability away from Γ wasn't calculated.", "The remaining notes are on the crystal's structure and ground state.", "A real form can lie above another if it is made at high pressure or temperature. DFT can also misrank two forms, as r²SCAN puts rutile above anatase, and hcp Co above bcc.", "With spin–orbit coupling a gap in r²SCAN is usually too narrow, so it needn't be nearer the real one than the gap without."], "values": {"static_permittivity": null, "electronic_permittivity": 5.57, "ionic_permittivity": null, "refractive_index": 2.36, "principal_refractive_indices": [2.291, 2.395, 2.395], "birefringence": 0.104, "reflectance_below_the_gap": 0.164, "electronic_polarisability_Å3_per_formula_unit": 27.7, "static_permittivity_tensor": null, "electronic_permittivity_tensor": [[5.74, 0, 0], [0, 5.74, 0], [0, 0, 5.25]], "born_charges_e": [{"site": "Ba", "mean": 2.82, "tensor": [[2.81, 0, 0], [0, 2.81, 0], [0, 0, 2.84]]}, {"site": "Bi", "mean": 4.67, "tensor": [[5.19, 0, 0], [0, 5.19, 0], [0, 0, 3.63]]}, {"site": "Ta", "mean": 7.67, "tensor": [[7.78, 0, 0], [0, 7.78, 0], [0, 0, 7.45]]}, {"site": "O1", "mean": -3.18, "tensor": [[-2.32, 0, 0], [0, -2.32, 0], [0, 0, -4.9]]}, {"site": "O2", "mean": -2.85, "tensor": [[-3.2, 0, 0], [0, -3.2, 0], [0, 0, -2.14]]}, {"site": "O3", "mean": -2.95, "tensor": [[-2.26, 0, 0], [0, -2.26, 0], [0, 0, -4.32]]}, {"site": "O4", "mean": -3.18, "tensor": [[-5.98, 0, 0], [0, -1.76, 0], [0, 0, -1.8]]}], "infrared_active_frequencies_cm-1": [-58, 52, 126, 129, 151, 202, 261, 309, 333, 449, 541, 590, 742], "permittivity_that_each_adds": null, "other_optical_frequencies_cm-1": [27, 80, 117, 160, 192, 220, 274, 295, 420, 429, 450, 581, 790], "highest_polar_longitudinal_frequency_cm-1": 791}, "structure": {"cell": {"a": 3.936, "c": 24.772}, "sites": [["Ba", "2a", 0, 0, 0], ["Bi", "4e", 0, 0, 0.2013], ["Ta", "4e", 0, 0, 0.411], ["O", "2b", 0, 0, 0.5], ["O", "4d", 0, 0.5, 0.25], ["O", "4e", 0, 0, 0.3357], ["O", "8g", 0, 0.5, 0.0816]], "relaxed_in": "r²SCAN", "starting_structure": "a calculated one from the Materials Project"}, "ground_state": {"method": "r²SCAN", "program": "dft", "energy_above_hull_meV_per_atom": 17, "magnetic_order": "none"}, "notes_on_the_results": {"notes": ["The static permittivity is too unsure to count as a result. A vibration at Γ is imaginary, at 58i cm⁻¹, so in r²SCAN the crystal would distort, unless zero-point motion or heat holds it. The ions' response holds only at a minimum. Moving the atoms along the vibration at 58i cm⁻¹ would lower the space group to Imm2 or Fmm2, or further, depending on how its components are combined. From the electrons and the real vibrations alone, the static permittivity would be 65.5 in the plane of a and b and 59.6 along c, with a mean of 63.5.", "The lowest optical vibration's kinetic energy is 56% Bi, 24% O and 14% Ta, and the highest one's 93% O.", "By site, the lowest vibration's kinetic energy is 56% Bi, 15% O3 and 14% Ta.", "The structure's symmetry forbids piezoelectricity.", "The remaining notes are on the crystal's structure and ground state.", "The crystal lies 17 meV per atom above another structure of this formula, one built by analogy with a form of BaBi₂Nb₂O₉, in space group Cmc2_1.", "Without spin–orbit coupling, a wide gap in r²SCAN of an oxide of Bi is typically within about 10% of the measured edge of absorption."]}, "run_times": {"this_property": ["r²SCAN DFPT Γ-point phonons, permittivity and Born charges with their ground state (14 atoms, 100 k-points, further k-points of its own for the field's response): 34 s on 16 vCPUs (AMD EPYC)."]}}